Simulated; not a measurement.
{"material": "amorphous Al₃₈Hf₃₇Zr₂₅ oxynitride with 42% N", "family": "amorphous high-κ oxides", "design": {"base": "Al", "second": "Hf", "second_percent": 37, "third": "Zr", "third_percent": 25, "fourth": null, "fourth_percent": 0, "nitrogen": 42}, "nominal_atomic_percent": {"Al": 15.23, "Hf": 14.82, "N": 25.17, "O": 34.76, "Zr": 10.02}, "method": "One cell of this glass, which learned potentials quenched from the melt and DFT then relaxed. One cell's values scatter about the glass's. Springs kept the hot anions from pairing. So fast a quench leaves more disorder than a real glass has, and the composition may really crystallise or unmix. VASP then calculated the cells in r²SCAN+rVV10 at one k-point, without spin. A cell counts as relaxed if no force is over 0.15 eV/Å. A learned potential proposes how the ions follow a strain or a field, and directions in which it slides are pinned. That can leave one cell's modulus a fifth too high. The moduli are Voigt's averages, an upper bound. Neighbours are counted within 1.32 times the cation's usual distance to its three nearest anions, and their means are over the cations. The mean bond length averages each kind of bond's median. The formation energy is from the elements' crystals and molecules, whose runs had their own cutoff and k-meshes, with no correction. The electrons' responses are plain r²SCAN's. The spectrum is of independent electrons on a finer mesh, with the empty bands raised by HSE06's shift. Tauc's line is fitted where α is 30,000 to 200,000 per cm, and no gap is given where it ends well below the cells' lowest transitions. The index is at 633 nm, from ε∞ in a finite field, with that spectrum's dispersion.", "check_against_measurements": {"summary": "Against measurements on dense films and bulk glasses of oxides and oxynitrides, this method's mean error, and its root-mean-square error in a change, were: density 1% low and 5% (45 cases); Young's modulus 18% low and 21% (29 cases); index 1% high and 3% (34 cases); dielectric constant κ 3% low and 37% (76 cases); Tauc gap 13% low and 23% (31 cases, and 1 with no value). Over amorphous materials of all sorts, they were 1% high and 2% for 50 bond lengths, and 1% high and 13% for 53 coordination numbers. No formation energy or thermal conductivity was compared.", "properties": {"density": {"bar": "met", "least_change_taken_as_resolved": "12%"}, "Young's modulus": {"bar": "missed, with an error in a change of 21% (23% among films), against a bar of 11% and 64% for predicting no change", "least_change_taken_as_resolved": "26%"}, "refractive index": {"bar": "missed, with an error in a change of 4.1% among films, against a bar of 3.5% and 19% for predicting no change", "least_change_taken_as_resolved": "7%"}, "dielectric constant κ": {"bar": "missed, with an error in a change of 37% (45% among films), against a bar of 15% and 90% for predicting no change", "least_change_taken_as_resolved": "57%"}, "Tauc gap": {"bar": "missed, with an error in a change of 23%, against a bar of 9% and 39% for predicting no change", "least_change_taken_as_resolved": "26%"}, "mean bond length": {"bar": "missed, with an error in a change of 2.7% among films, against a bar of 2% and 22% for predicting no change", "least_change_taken_as_resolved": "4%"}, "mean coordination number": {"bar": "missed, with an error in a change of 13% (15% among films), against a bar of 10% and 69% for predicting no change", "least_change_taken_as_resolved": "17%"}}}, "atoms_in_the_cell": {"Al": 15, "Hf": 15, "N": 25, "O": 35, "Zr": 10}, "density_g_per_cm3": 6.73, "youngs_modulus_gpa": 161.366, "mean_coordination": 5.4, "mean_bond_length_angstrom": 2.058, "formation_energy_ev_per_atom": -2.658, "static_dielectric_constant": 22.603, "refractive_index": 2.29, "tauc_gap_ev": 3.374, "bulk_modulus_gpa": 147.541, "shear_modulus_gpa": 61.229, "electronic_dielectric_constant": 4.977, "hse06_gap_between_levels_at_gamma_ev": 3.607, "failures": [], "structure_from_the_learned_potential": {"cubic_cell_side_angstrom": 10.678, "positions_angstrom": {"Al": [[1.366, 5.492, 0.007], [10.179, 1.597, 2.334], [0.922, 4.373, 3.118], [4.356, 4.901, 10.05], [6.463, 10.596, 8.37], [5.218, 2.453, 0.884], [7.285, 6.528, 3.545], [7.89, 8.655, 5.678], [9.483, 5.69, 5.293], [1.553, 6.677, 4.9], [6.186, 5.996, 6.115], [1.421, 8.124, 9.956], [9.027, 9.12, 10.177], [4.389, 8.163, 3.657], [3.538, 0.36, 4.969]], "Hf": [[0.459, 9.988, 4.912], [7.824, 5.809, 9.382], [4.346, 1.911, 8.394], [1.558, 1.786, 7.628], [5.785, 0.163, 2.691], [1.756, 4.929, 7.682], [6.353, 8.014, 1.193], [3.62, 3.844, 5.361], [9.581, 0.052, 7.771], [8.857, 9.602, 2.76], [9.98, 2.31, 5.354], [1.712, 8.64, 2.308], [6.92, 0.674, 5.528], [9.903, 6.247, 1.833], [6.686, 3.523, 3.352]], "N": [[7.27, 9.743, 4.19], [7.119, 9.869, 1.419], [2.745, 0.908, 9.418], [0.737, 7.17, 0.843], [7.777, 6.786, 5.303], [3.225, 3.26, 7.382], [0.378, 0.78, 6.3], [0.043, 5.83, 3.839], [0.001, 9.184, 9.146], [6.687, 1.9, 1.894], [5.599, 6.887, 2.928], [2.171, 10.455, 3.639], [10.565, 1.508, 8.994], [1.129, 4.071, 9.457], [9.623, 9.082, 6.262], [8.076, 10.422, 9.233], [4.078, 1.141, 1.555], [9.652, 10.288, 0.906], [2.713, 4.108, 3.328], [3.124, 0.388, 6.801], [5.607, 4.457, 5.049], [2.153, 9.444, 0.468], [6.098, 1.632, 7.325], [9.778, 0.52, 3.797], [2.777, 7.231, 3.407]], "O": [[4.276, 9.273, 5.036], [4.965, 9.604, 8.395], [0.124, 2.856, 3.513], [3.141, 5.487, 0.557], [0.226, 6.06, 6.391], [3.629, 5.658, 8.646], [2.655, 5.561, 5.812], [9.079, 5.251, 0.161], [8.286, 7.503, 2.399], [7.967, 4.963, 3.015], [7.078, 9.766, 6.835], [8.592, 1.537, 6.746], [9.229, 2.318, 1.01], [10.625, 8.613, 3.302], [4.776, 3.236, 9.997], [7.895, 7.714, 10.429], [8.379, 3.718, 8.86], [4.93, 8.38, 10.569], [5.213, 4.024, 1.868], [4.628, 9.227, 2.241], [8.917, 4.122, 5.883], [8.833, 6.868, 8.107], [5.143, 7.294, 6.807], [7.707, 2.323, 4.607], [5.829, 5.969, 10.139], [1.019, 1.55, 1.393], [2.979, 2.044, 4.723], [2.879, 8.261, 8.742], [1.606, 8.285, 5.94], [5.753, 0.872, 9.992], [0.709, 3.37, 6.562], [0.499, 4.56, 1.386], [6.651, 5.178, 7.642], [5.221, 1.013, 4.478], [1.08, 6.576, 8.979]], "Zr": [[3.961, 10.307, 10.567], [7.837, 0.848, 0.376], [2.528, 1.704, 2.742], [7.407, 3.35, 7.075], [3.418, 9.142, 6.902], [10.047, 3.372, 10.095], [0.864, 0.303, 10.417], [3.879, 5.51, 2.464], [4.743, 7.364, 8.797], [10.513, 7.709, 7.539]]}}, "structure_relaxed_by_dft": {"cubic_cell_side_angstrom": 10.656, "positions_angstrom": {"Al": [[1.363, 5.477, 10.649], [10.143, 1.607, 2.339], [0.913, 4.371, 3.107], [4.35, 4.906, 10.025], [6.439, 10.585, 8.352], [5.19, 2.452, 0.902], [7.287, 6.511, 3.535], [7.865, 8.636, 5.667], [9.469, 5.671, 5.285], [1.557, 6.655, 4.889], [6.186, 5.987, 6.104], [1.418, 8.104, 9.928], [9.003, 9.094, 10.16], [4.393, 8.136, 3.651], [3.535, 0.367, 4.956]], "Hf": [[0.48, 9.966, 4.92], [7.8, 5.775, 9.367], [4.34, 1.924, 8.404], [1.535, 1.792, 7.623], [5.757, 0.142, 2.69], [1.751, 4.933, 7.658], [6.341, 7.982, 1.183], [3.633, 3.815, 5.368], [9.513, 0.039, 7.74], [8.857, 9.582, 2.762], [9.961, 2.304, 5.345], [1.736, 8.638, 2.308], [6.913, 0.676, 5.507], [9.881, 6.243, 1.817], [6.687, 3.516, 3.338]], "N": [[7.241, 9.722, 4.176], [7.096, 9.84, 1.419], [2.728, 0.912, 9.391], [0.747, 7.159, 0.839], [7.777, 6.765, 5.295], [3.224, 3.271, 7.372], [0.36, 0.775, 6.303], [0.05, 5.83, 3.831], [10.636, 9.161, 9.122], [6.656, 1.881, 1.894], [5.598, 6.863, 2.936], [2.18, 10.435, 3.622], [10.521, 1.485, 8.979], [1.135, 4.04, 9.43], [9.605, 9.059, 6.234], [8.04, 10.395, 9.227], [4.061, 1.127, 1.551], [9.628, 10.275, 0.909], [2.704, 4.087, 3.313], [3.101, 0.372, 6.785], [5.634, 4.43, 5.068], [2.141, 9.424, 0.454], [6.075, 1.623, 7.311], [9.77, 0.524, 3.8], [2.779, 7.209, 3.413]], "O": [[4.293, 9.27, 5.008], [4.96, 9.582, 8.375], [0.1, 2.872, 3.503], [3.131, 5.466, 0.548], [0.246, 6.045, 6.37], [3.63, 5.653, 8.614], [2.67, 5.539, 5.788], [9.073, 5.24, 0.163], [8.277, 7.493, 2.396], [7.971, 4.951, 2.998], [7.111, 9.764, 6.842], [8.56, 1.541, 6.721], [9.188, 2.324, 1.021], [10.624, 8.601, 3.294], [4.768, 3.241, 9.997], [7.888, 7.686, 10.407], [8.333, 3.704, 8.857], [4.917, 8.349, 10.542], [5.206, 4.019, 1.889], [4.588, 9.192, 2.227], [8.898, 4.115, 5.879], [8.822, 6.817, 8.084], [5.168, 7.304, 6.77], [7.71, 2.314, 4.584], [5.818, 5.969, 10.132], [0.999, 1.555, 1.384], [2.947, 2.036, 4.726], [2.874, 8.263, 8.736], [1.609, 8.262, 5.915], [5.724, 0.877, 9.964], [0.704, 3.374, 6.556], [0.508, 4.55, 1.374], [6.627, 5.181, 7.641], [5.21, 1.04, 4.47], [1.087, 6.552, 8.965]], "Zr": [[3.944, 10.261, 10.524], [7.803, 0.848, 0.37], [2.516, 1.725, 2.724], [7.368, 3.347, 7.05], [3.414, 9.117, 6.871], [10.03, 3.355, 10.074], [0.845, 0.29, 10.399], [3.857, 5.502, 2.459], [4.745, 7.357, 8.761], [10.482, 7.692, 7.517]]}}, "run_times": ["melt and quench on the learned potential PET-MAD-S 1.6 (with VASP's single points, to correct its pressure), 6 runs (100 to 102 atoms): 5,613 to 7,305 s each on 4 vCPUs (AMD EPYC).", "r²SCAN+rVV10 relaxation in VASP, 6 runs (100 to 102 atoms): 314 to 542 s each on 16 vCPUs (AMD EPYC, Intel Xeon).", "r²SCAN response to a field in VASP, 4 runs (100 to 102 atoms): 1,353 to 2,212 s each on 16 vCPUs (AMD EPYC).", "r²SCAN+rVV10 force constants in VASP, 4 runs (100 to 102 atoms): 500 to 868 s each on 16 vCPUs (AMD EPYC, Intel Xeon).", "r²SCAN+rVV10 elastic constants in VASP, 6 runs (100 to 102 atoms): 682 to 1,962 s each on 16 vCPUs (AMD EPYC, Intel Xeon).", "HSE06 levels in VASP, 4 runs (100 to 102 atoms): 152 to 227 s each on 16 vCPUs (AMD EPYC).", "r²SCAN optical spectrum in VASP, 4 runs (100 to 102 atoms): 497 to 1,060 s each on 16 vCPUs (AMD EPYC, Intel Xeon)."]}